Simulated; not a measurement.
{"formula": "C18H20B2F6MnN12Sb", "space_group": "P-1", "property": "effective masses", "method": {"name": "r²SCAN+rVV10 without spin–orbit coupling or phonons, as the bare bands' conductivity masses, averaged over each edge's carriers at 300 K", "program": "The DFT code and BoltzTraP2 26.3.1"}, "notes": ["A carrier's mass is the harmonic mean over directions.", "The distance to the next band is the least at one k-point, among the states within 0.1 eV of the edge.", "A density-of-states mass is that of one band with both spins which would hold as many carriers.", "The moments are held in their order, which a real crystal may have lost at 300 K. Another order, even of nearly the same energy, can halve or double a heavy mass.", "Values are capped at 50 mₑ. A heavier mass is only rough, and the interpolation's noise can make it far too light.", "Coordinates of k are in the reciprocal axes of the conventional cell.", "The remaining notes are on the crystal's structure and ground state.", "Without a U, the gap in r²SCAN+rVV10 of a compound with moments on an open d shell can be several times too narrow.", "r²SCAN+rVV10 can choose the wrong magnetic order, or give one to a crystal that really has none."], "caution": "Some of these results are doubtful; see the notes after them.", "values": {"electron_mass_mₑ": 7.1, "electron_masses_by_direction_mₑ": {"at 8° from b": 3.1, "at 10° from the normal to the bc plane": 10, "normal to the ab plane": "over 50"}, "electron_density_of_states_mass_mₑ": 4.0, "effective_density_of_conduction_states_at_300_K_per_cm3": 2e+20, "conduction_bottom_at": "zone-boundary point k = (0.5, −0.5, 0.5)", "distance_to_the_next_conduction_band_of_its_spin_eV": 0.01, "distance_to_the_conduction_bottom_of_the_other_spin_eV": 1.45, "hole_mass_mₑ": "over 50", "hole_masses_by_direction_mₑ": {"at 2° from c": "over 50", "at 4° from a": "over 50", "normal to the ac plane": "over 50"}, "hole_density_of_states_mass_mₑ": 16, "effective_density_of_valence_states_at_300_K_per_cm3": 1.6e+21, "valence_top_at": "Γ", "distance_to_the_next_valence_band_of_its_spin_eV": 1.17, "distance_to_the_valence_top_of_the_other_spin_eV": 1.16}, "structure": {"cell": {"a": 7.385, "b": 8.658, "c": 9.874, "alpha": 99.71, "beta": 91.84, "gamma": 107.48}, "sites": [["Mn", "1a", 0, 0, 0], ["Sb", "1g", 0, 0.5, 0.5], ["B", "2i", 0.1395, 0.9076, 0.2664], ["C", "2i", 0.1498, 0.7108, 0.9141], ["C", "2i", 0.1966, 0.1326, 0.641], ["C", "2i", 0.2222, 0.6063, 0.9761], ["C", "2i", 0.2233, 0.6599, 0.1168], ["C", "2i", 0.3231, 0.2968, 0.1508], ["C", "2i", 0.3343, 0.0774, 0.8203], ["C", "2i", 0.3686, 0.1213, 0.692], ["C", "2i", 0.3996, 0.2, 0.3287], ["C", "2i", 0.4472, 0.3396, 0.2695], ["N", "2i", 0.0703, 0.0975, 0.7343], ["N", "2i", 0.1099, 0.8206, 0.0112], ["N", "2i", 0.1533, 0.0632, 0.8453], ["N", "2i", 0.1567, 0.7893, 0.1358], ["N", "2i", 0.2074, 0.142, 0.1393], ["N", "2i", 0.2554, 0.0831, 0.2494], ["H", "2i", 0.1226, 0.7125, 0.8066], ["H", "2i", 0.1554, 0.1651, 0.5465], ["H", "2i", 0.1929, 0.8733, 0.3696], ["H", "2i", 0.2623, 0.5039, 0.9231], ["H", "2i", 0.2639, 0.6151, 0.2049], ["H", "2i", 0.3108, 0.3663, 0.0723], ["H", "2i", 0.4289, 0.0559, 0.8955], ["H", "2i", 0.461, 0.1768, 0.4206], ["H", "2i", 0.4426, 0.5458, 0.6923], ["H", "2i", 0.5005, 0.1435, 0.6439], ["F", "2i", -0.0016, 0.2917, 0.4005], ["F", "2i", 0.0995, 0.4515, 0.6613], ["F", "2i", 0.251, 0.5963, 0.4532]], "relaxed_in": "r²SCAN+rVV10", "starting_structure": "a measured one from the Crystallography Open Database"}, "ground_state": {"method": "r²SCAN+rVV10", "program": "dft", "energy_above_hull_meV_per_atom": 276, "magnetic_order": "ferromagnetic", "kind_of_order_is_decided_in_this_method": false}, "notes_on_the_results": {"notes": ["Electrons, whose edge lies at the zone-boundary point k = (0.5, −0.5, 0.5): 3.12 mₑ at 8° from b, 10.4 at 10° from the normal to the bc plane and 120 normal to the ab plane, with a harmonic mean of 7.07. Their density-of-states mass, that of one band with both spins which would hold as many carriers as all their valleys do, is 4.02 mₑ. At the edge's own wavevector, the next band of its spin lies 0.13 eV higher. Among the states within 0.1 eV of the edge, that vertical distance falls to about 0.01 eV. The other spin's edge lies about 1.45 eV higher.", "The valence band comes within 0.02 eV of its top at the zone-boundary point k = (0.5, −0.5, 0.5) too.", "Holes, whose edge lies at Γ: 2300 mₑ at 2° from c, 6100 at 4° from a and over 100000 normal to the ac plane, with a harmonic mean of 5000. Their band comes within 0.02 eV of that edge at the zone-boundary point k = (0.5, −0.5, 0.5), where the gap counts as direct. Their density-of-states mass, that of one band with both spins which would hold as many carriers as all their valleys do, is 15.8 mₑ. At the edge's own wavevector, the next band of its spin lies 1.41 eV lower. Among the states within 0.1 eV of the edge, that vertical distance falls to about 1.17 eV. The other spin's edge lies about 1.16 eV lower.", "HSE06 puts the valence top at zone-boundary point k = (0.5, 0, 0), so the holes' masses may differ from these.", "The gap of these bands, 1.16 eV, is well under HSE06's, 3.53, but HSE06 can overstate the gaps of such compounds, so either may be the nearer.", "The remaining notes are on the crystal's structure and ground state.", "Its volume ends 5% smaller than in the measured structure from which it began. The calculation leaves out thermal and zero-point expansion.", "The magnetic order is undecided, since the lowest states are too close to rank with confidence. The spins lie 7.4 Å or more apart and hardly couple, so they would be paramagnetic at all but the lowest temperatures.", "The gap depends on the order: in r²SCAN+rVV10 and on the same k-points, another state, with opposed spins and no net moment, has a gap that is 0.09 eV wider."], "on_the_method": {"known_error": "We have no test on magnets or on crystals of molecules or on bands as narrow as its electrons' and holes', whose masses depend strongly on the functional, and whose real carriers often hop as small polarons."}}, "run_times": {"this_property": ["r²SCAN+rVV10 single point with band energies, 5 runs (60 atoms, 80 k-points, spin-polarised): from 68 s (bands at 1 k-point) to 3.7 min (bands at 241 k-points) on 16 vCPUs, summing to 13 min.", "BoltzTraP2, band interpolation and Boltzmann transport (60 atoms, 3 bands, 259 irreducible k-points): 2 s on 4 vCPUs (Intel Xeon).", "Together these used 3.5 vCPU-hours."]}}